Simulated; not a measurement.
{"formula": "CuAlCr4Se8", "space_group": "F-43m", "property": "piezoelectric response", "method": {"name": "r²SCAN, from the Berry phases and stresses of strained cells, the Born charges and the vibrations at Γ, at 0 K, with those charges from Berry phases, and with the electronic permittivity in HSE06, in its magnetic order", "program": "dft", "known_error": "In our tests of r²SCAN on three crystals like wurtzite, d₃₃ was 2 to 20% from the measured one, and a soft crystal's coefficients, or those whose electrons' and atoms' parts largely cancel, can be much further off; none of those tests was on a magnet."}, "notes": ["The coefficients are the independent ones of one domain, in Voigt's notation, with x along a and y in the plane of a and b. e is for a held strain, and d for a free crystal. Both change sign in the inverted crystal.", "The remaining notes are on the crystal's structure and ground state.", "r²SCAN can choose the wrong magnetic order, or give one to a crystal that really has none."], "caution": "Some of these results are doubtful; see the notes after them.", "values": {"largest_longitudinal_e_C_per_m2": 0.01, "largest_longitudinal_d_pC_per_N": 0.1, "largest_shear_d_pC_per_N": 0.2, "size_of_hydrostatic_d_pC_per_N": 0.0, "largest_longitudinal_g_mV_m_per_N": 1.2, "largest_thickness_coupling_k2_percent": 0.0, "largest_shear_thickness_coupling_k2_percent": 0.0, "largest_clamped_film_e31f_C_per_m2": 0.01, "largest_harvesting_figure_GPa": 0.0, "e_C_per_m2": {"e14": -0.01}, "d_pC_per_N": {"d14": -0.2}, "elastic_constants_GPa": {"C11": 121, "C12": 59.8, "C44": 44.7}}, "structure": {"cell": {"a": 10.488}, "sites": [["Cu", "4a", 0, 0, 0], ["Al", "4c", 0.25, 0.25, 0.25], ["Cr", "16e", 0.6287, 0.6287, 0.6287], ["Se", "16e", 0.3827, 0.3827, 0.3827], ["Se", "16e", 0.8671, 0.8671, 0.8671]], "relaxed_in": "r²SCAN", "starting_structure": "a calculated one from the Materials Project"}, "ground_state": {"method": "r²SCAN", "program": "dft", "energy_above_hull_meV_per_atom": 0, "magnetic_order": "ferromagnetic"}, "notes_on_the_results": {"notes": ["Perturbation theory here doesn't take r²SCAN with spin, so the electronic permittivity, on which k² and g rest in part, is HSE06's. The DFT code puts the error of ε∞ from its k-points at 0.12, or 1.3% of its mean, which is within the 5% that we allow. In our tests HSE06's electronic permittivity was 5% below the measured one in MnO, and 7 to 25% below PBEsol+U's in four oxides.", "The longitudinal e is largest in size along [111], at −0.01 C/m². Of that, −0.08 comes from the electrons with the atoms held, and +0.07 from the atoms' shifts, to which the vibration at 338 cm⁻¹ (79% Al and 15% Se, by kinetic energy) gives +0.17.", "A plate's most nearly longitudinal thickness vibration has a coupling k² of under 0.1%, however the plate is cut. A shear thickness vibration's k² is under 0.1% in any cut.", "In a film that its substrate holds in the plane, the transverse coefficient e₃₁,f, which is the charge on its faces for a stretch in the plane, is up to 0.01 C/m² in size, with the film's normal along (x, y, z) = (0.51, 0.51, 0.70). The harvesting figure e₃₁,f²/ε is under 0.1 GPa.", "In size, the largest longitudinal d is 0.1 pC/N, along [111]. The largest voltage coefficient g of a plate with electrodes on its faces, which is d over the free crystal's permittivity, both along its normal, is 1.2 mV m/N, along [111]. The largest shear coefficient of any cut is 0.2 pC/N in size, with the field along [001], and the shear in the plane normal to the field. The crystal isn't polar, so an equal pressure on all sides gives no polarisation.", "No total e here reaches 0.1 C/m², and two programs' values can differ by 0.02 C/m², so e and the figures that follow from it are rough.", "For comparison, the crystal was relaxed again and calculated wholly in PBEsol, with a U of 2.8 eV on Cr. Its volume there is 1.1% smaller. Its gap on the k-mesh is then 0.31 eV. That gives a largest longitudinal e of 0.03 C/m² and d of 0.4 pC/N. That relaxation, and any run in PBEsol with phonons or Berry phases, count in this record's times, but not in its values.", "The remaining notes are on the crystal's structure and ground state.", "The gap depends on the magnetic order: on the k-points of the final runs in r²SCAN, an order with opposed spins at +2.2 meV per Cr has a gap about 0.4 eV wider than the given order's.", "Without a U, the gap in r²SCAN of a compound with moments on an open d shell can be several times too narrow."]}, "run_times": {"this_property": ["r²SCAN finite-difference Γ-point phonons with their ground state (14 atoms, 5×5×5 k-mesh, spin-polarised): 2.4 min on 16 vCPUs (AMD EPYC).", "r²SCAN single point with Berry-phase polarisation, 2 runs (14 atoms, spin-polarised): 30 s (5×5×5 k-mesh) and 47 s (6×6×6 k-mesh) on 4 vCPUs (AMD EPYC).", "r²SCAN single point with Berry-phase polarisation, 10 runs (14 atoms, spin-polarised): from 19 s (5×5×5 k-mesh) to 46 s (6×6×6 k-mesh) on 16 vCPUs (AMD EPYC), summing to 4.6 min.", "HSE06 single point (14 atoms, 3×3×3 k-mesh, spin-polarised): 36 s on 16 vCPUs (AMD EPYC).", "HSE06 DFPT permittivity and Born charges with their ground state (14 atoms, 3×3×3 k-mesh, 6×6×6 k-mesh for the field's response in a reduced basis, 2×2×2 k-mesh for the exact exchange in that response, spin-polarised): 24 min on 32 vCPUs (AMD EPYC).", "PBEsol+U single point, 14 runs (14 atoms, spin-polarised): from 6 s (16 k-points, light settings) to 27 s (3×3×3 k-mesh) on 4 vCPUs, summing to 3.5 min.", "PBEsol+U search for the lowest filling of the orbitals, 2 runs (14 atoms, 2×2×2 k-mesh, spin-polarised, light settings): 8 to 9 s each on 4 vCPUs.", "PBEsol+U relaxation (14 atoms, 4×4×4 k-mesh, spin-polarised, 5 steps): 29 s on 4 vCPUs (Intel Xeon).", "PBEsol+U single point with band energies, 3 runs (14 atoms, 5×5×5 k-mesh, spin-polarised): from 26 s (bands at 7 k-points) to 46 s (bands at 33 k-points) on 4 vCPUs (Intel Xeon), summing to 1.8 min.", "PBEsol+U DFPT Γ-point phonons, permittivity and Born charges with their ground state (14 atoms, 5×5×5 k-mesh, further k-points of its own for the field's response, spin-polarised): 3.1 min on 16 vCPUs (AMD EPYC).", "PBEsol+U single point with Berry-phase polarisation, 2 runs (14 atoms, 6×6×6 k-mesh, spin-polarised): 29 to 68 s each on 4 vCPUs (AMD EPYC).", "PBEsol+U single point with Berry-phase polarisation (14 atoms, 6×6×6 k-mesh, spin-polarised): 29 s on 16 vCPUs (AMD EPYC).", "Together these used 16 vCPU-hours."]}}